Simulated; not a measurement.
{"formula": "C8H8CuF6N4Sb", "space_group": "P-1", "property": "electric field gradients and quadrupole couplings", "method": {"name": "r²SCAN+rVV10", "program": "dft", "known_error": "In our tests on 74 crystals, 83 quadrupole couplings of various elements lay typically 10% from the measured ones, and within 25% four times in five, though small ones can be far off."}, "notes": ["The gradients are for atoms at rest. Vzz is the tensor's principal value of largest size. A coupling is the size of eQVzz/h, for the isotope's tabulated quadrupole moment Q (Stone, IAEA, INDC(NDS)-0833, 2021). A site's number counts its element's sites in the structure's order.", "Spin–orbit coupling is left out, which can move the gradients at and beside Sb. In our tests it moved some heavy elements' by next to nothing, and Bi's in Bi₂Se₃ by over half.", "Our tests had no ²H, and no ¹⁴N in a molecule. Where water or a CH₃, NH₃ or NH₄ group turns, a measured coupling is an average, and can be far smaller.", "The remaining notes are on the crystal's structure and ground state.", "r²SCAN+rVV10 puts Cu's and Ag's filled d levels too high, so such a compound's gap is typically 0.6 to 1.1 eV too narrow, and can close."], "caution": "Some of these results are doubtful; see the notes after them.", "values": {"sites": {"Cu": {"Vzz_1e21_V_per_m2": 12.1, "asymmetry": 0.06, "Vzz_axis": "at 82° to its shortest bond (to N)", "isotope": "63Cu", "quadrupole_coupling_size_MHz": 64.3, "highest_NQR_line_MHz": 32.2}, "Sb": {"Vzz_1e21_V_per_m2": 0.97, "asymmetry": 0.39, "isotope": "121Sb", "quadrupole_coupling_size_MHz": 12.7, "highest_NQR_line_MHz": 3.71}, "C1": {"Vzz_1e21_V_per_m2": 2.97, "asymmetry": 0.88}, "C2": {"Vzz_1e21_V_per_m2": 3.22, "asymmetry": 0.9}, "C3": {"Vzz_1e21_V_per_m2": 3.05, "asymmetry": 0.59}, "C4": {"Vzz_1e21_V_per_m2": 3.16, "asymmetry": 0.6}, "C5": {"Vzz_1e21_V_per_m2": 2.77, "asymmetry": 0.99}, "C6": {"Vzz_1e21_V_per_m2": 2.85, "asymmetry": 0.96}, "C7": {"Vzz_1e21_V_per_m2": 2.73, "asymmetry": 0.98}, "C8": {"Vzz_1e21_V_per_m2": 2.79, "asymmetry": 0.97}, "N1": {"Vzz_1e21_V_per_m2": -6.96, "asymmetry": 0.42, "isotope": "14N", "quadrupole_coupling_size_MHz": 3.44, "highest_NQR_line_MHz": 2.94}, "N2": {"Vzz_1e21_V_per_m2": -6.82, "asymmetry": 0.33, "isotope": "14N", "quadrupole_coupling_size_MHz": 3.37, "highest_NQR_line_MHz": 2.81}, "N3": {"Vzz_1e21_V_per_m2": -6.97, "asymmetry": 0.36, "isotope": "14N", "quadrupole_coupling_size_MHz": 3.44, "highest_NQR_line_MHz": 2.89}, "N4": {"Vzz_1e21_V_per_m2": -10.6, "asymmetry": 0.49, "isotope": "14N", "quadrupole_coupling_size_MHz": 5.23, "highest_NQR_line_MHz": 4.56}, "H1": {"Vzz_1e21_V_per_m2": 2.76, "asymmetry": 0.08, "isotope": "2H", "quadrupole_coupling_size_MHz": 0.191, "highest_NQR_line_MHz": 0.147}, "H2": {"Vzz_1e21_V_per_m2": 2.75, "asymmetry": 0.08, "isotope": "2H", "quadrupole_coupling_size_MHz": 0.19, "highest_NQR_line_MHz": 0.146}, "H3": {"Vzz_1e21_V_per_m2": 2.76, "asymmetry": 0.09, "isotope": "2H", "quadrupole_coupling_size_MHz": 0.191, "highest_NQR_line_MHz": 0.147}, "H4": {"Vzz_1e21_V_per_m2": 2.76, "asymmetry": 0.09, "isotope": "2H", "quadrupole_coupling_size_MHz": 0.19, "highest_NQR_line_MHz": 0.147}, "H5": {"Vzz_1e21_V_per_m2": 2.8, "asymmetry": 0.07, "isotope": "2H", "quadrupole_coupling_size_MHz": 0.193, "highest_NQR_line_MHz": 0.149}, "H6": {"Vzz_1e21_V_per_m2": 2.78, "asymmetry": 0.06, "isotope": "2H", "quadrupole_coupling_size_MHz": 0.192, "highest_NQR_line_MHz": 0.147}, "H7": {"Vzz_1e21_V_per_m2": 2.77, "asymmetry": 0.09, "isotope": "2H", "quadrupole_coupling_size_MHz": 0.191, "highest_NQR_line_MHz": 0.148}, "H8": {"Vzz_1e21_V_per_m2": 2.73, "asymmetry": 0.09, "isotope": "2H", "quadrupole_coupling_size_MHz": 0.189, "highest_NQR_line_MHz": 0.146}, "F1": {"Vzz_1e21_V_per_m2": 15.2, "asymmetry": 0.0}, "F2": {"Vzz_1e21_V_per_m2": 15.4, "asymmetry": 0.02}, "F3": {"Vzz_1e21_V_per_m2": 15.3, "asymmetry": 0.03}, "F4": {"Vzz_1e21_V_per_m2": 15.1, "asymmetry": 0.06}, "F5": {"Vzz_1e21_V_per_m2": 15.2, "asymmetry": 0.09}, "F6": {"Vzz_1e21_V_per_m2": 15.1, "asymmetry": 0.04}}}, "structure": {"cell": {"a": 7.677, "b": 8.329, "c": 10.551, "alpha": 87.17, "beta": 85.87, "gamma": 68.04}, "sites": [["Cu", "2i", 0.2191, 0.0777, 0.2595], ["Sb", "2i", 0.0452, 0.6892, 0.2088], ["C", "2i", 0.1029, 0.6903, 0.6079], ["C", "2i", 0.1677, 0.7461, 0.8059], ["C", "2i", 0.2832, 0.5673, 0.5929], ["C", "2i", 0.3478, 0.6221, 0.7887], ["C", "2i", 0.3852, 0.1614, 0.0285], ["C", "2i", 0.4375, 0.8792, 0.4665], ["C", "2i", 0.515, 0.1302, 0.9264], ["C", "2i", 0.56, 0.8478, 0.5623], ["N", "2i", 0.0441, 0.7798, 0.7152], ["N", "2i", 0.3689, 0.0315, 0.1034], ["N", "2i", 0.3755, 0.0322, 0.4034], ["N", "2i", 0.407, 0.5315, 0.6827], ["H", "2i", 0.0039, 0.7176, 0.534], ["H", "2i", 0.1202, 0.8178, 0.8926], ["H", "2i", 0.2904, 0.292, 0.0497], ["H", "2i", 0.3896, 0.7807, 0.4372], ["H", "2i", 0.3279, 0.4989, 0.5044], ["H", "2i", 0.446, 0.5938, 0.8631], ["H", "2i", 0.5258, 0.2355, 0.8659], ["H", "2i", 0.6098, 0.7243, 0.6129], ["F", "2i", 0.0537, 0.1201, 0.9047], ["F", "2i", 0.0857, 0.4305, 0.8654], ["F", "2i", 0.1588, 0.2107, 0.6715], ["F", "2i", 0.1497, 0.4985, 0.3225], ["F", "2i", 0.1801, 0.8073, 0.2855], ["F", "2i", 0.2546, 0.5917, 0.0917]], "relaxed_in": "r²SCAN+rVV10", "starting_structure": "a measured one from the Crystallography Open Database"}, "ground_state": {"method": "r²SCAN+rVV10", "program": "dft", "energy_above_hull_meV_per_atom": 233, "magnetic_order": "none"}, "notes_on_the_results": {"notes": ["By Löwdin's projections, Cu's d orbitals hold 9.65 electrons, and dxy + dx²−y² − (dxz + dyz)/2 − dz² is −0.13, with z along the axis of Vzz. These counts move charge from anions to cations, so they compare only between sites with like neighbours, and to about 0.03 electron. A positive imbalance makes Vzz more positive, but uneven p orbitals, which aren't counted, often outweigh it.", "Where the asymmetry is near 1, Vzz's sign and axis say little.", "The remaining notes are on the crystal's structure and ground state.", "The crystal's relaxation moved far from the starting structure.", "Its volume ends 5% smaller than in the measured structure from which it began. The calculation leaves out thermal and zero-point expansion."]}, "run_times": {"this_property": ["r²SCAN+rVV10 single point with electric field gradients (56 atoms, 75 k-points): 43 s on 16 vCPUs (AMD EPYC).", "r²SCAN+rVV10 single point (56 atoms, 75 k-points): 64 s on 16 vCPUs (AMD EPYC).", "Together these used 29 vCPU-minutes."]}}